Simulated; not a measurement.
{"formula": "Sr2FeN2", "space_group": "P-1", "property": "band gap and magnetic moments under pressure", "method": {"name": "r²SCAN, from cells of slightly less and more volume with the shape and atoms relaxed, at 0 K", "program": "dft", "known_error": "In our tests of r²SCAN on nine mostly stiff crystals without moments, the gap's dE/d ln V was on average 1.0 eV from the measured one and its dE/dP 7 meV per GPa, though a soft crystal's error per GPa can be many times that, and those tests say nothing of a magnet's slopes."}, "notes": ["The remaining notes are on the crystal's structure and ground state.", "r²SCAN can choose the wrong magnetic order, or give one to a crystal that really has none.", "r²SCAN puts the magnetic metals Cr, Fe and Co too low in energy beside many of their compounds, so this crystal's energy above the hull may be too high."], "caution": "Some of these results are doubtful; see the notes after them.", "structure": {"cell": {"a": 6.514, "b": 8.678, "c": 8.908, "alpha": 90.18, "beta": 109.41, "gamma": 102.32}, "sites": [["Sr", "2i", 0.114, 0.6941, 0.8312], ["Sr", "2i", 0.1356, 0.7006, 0.238], ["Sr", "2i", 0.2715, 0.4366, 0.5654], ["Sr", "2i", 0.3577, 0.1356, 0.8574], ["Sr", "2i", 0.3905, 0.1544, 0.3218], ["Fe", "1a", 0, 0, 0], ["Fe", "2i", 0.0882, 0.8939, 0.5233], ["Fe", "2i", 0.3916, 0.4679, 0.0897], ["N", "2i", 0.1851, 0.7156, 0.5485], ["N", "2i", 0.2107, 0.1085, 0.5446], ["N", "2i", 0.2599, 0.9293, 0.0681], ["N", "2i", 0.294, 0.4389, 0.865], ["N", "2i", 0.3011, 0.4445, 0.2692]], "relaxed_in": "r²SCAN", "starting_structure": "a calculated one from the Materials Project"}, "values": {"gap_slope_with_pressure_meV_per_GPa": -8.9, "gap_slope_with_log_volume_eV": 0.65, "least_direct_gap_slope_with_log_volume_eV": 1.17, "log_moment_slope_with_log_volume": 0.39, "hydrostatic_bulk_modulus_GPa": 73.0}, "ground_state": {"method": "r²SCAN", "program": "dft", "energy_above_hull_meV_per_atom": 12, "band_gap_eV": 0.39, "magnetic_order": "ferrimagnetic", "kind_of_order_is_decided_in_this_method": false}, "notes_on_the_results": {"notes": ["With 1% less and more volume (steps of 0.01 in ln V), and the shape and atoms relaxed, in the same magnetic order, the pressure changes by +0.75 and −0.71 GPa, which is a bulk modulus of 73.0 GPa. Each 1% of volume changes a by 0.36%, b by 0.32% and c by 0.30%, and the angles too.", "The r²SCAN gap changes by −7 meV when squeezed and by +6 meV when stretched, so dE/d ln V is 0.65 eV and dE/dP is −8.9 meV per GPa.", "The least direct gap changes by −12 meV when squeezed and by +12 meV when stretched, so its dE/d ln V is 1.17 eV and its dE/dP is −16.1 meV per GPa.", "The integral of the spin density's size, which is 0.64 μB per atom, changes by −0.40% when squeezed and by +0.39% when stretched, so d ln m/d ln V is 0.39. The net moment doesn't change.", "A slope of under 1 eV in the volume is within the method's error, so even its sign is unsure.", "The remaining notes are on the crystal's structure and ground state.", "The magnetic order is undecided, since most of the net moment is that of Fe spins, alone or in chains or layers, on which the other spins' couplings largely cancel, and no order was obtained that differs only in that these alternate.", "In its magnetic order, a distortion shifts atoms by up to 0.06 Å, which is averaged out in the structure that is given.", "Without a U, the gap in r²SCAN of a compound with moments on an open d shell can be several times too narrow."]}, "run_times": {"this_property": ["r²SCAN relaxation in a fixed cell, 9 runs (25 atoms, 96 k-points, spin-polarised): from 7.6 min (2 steps) to 28 min (6 steps) on 16 vCPUs (AMD EPYC), summing to 2.2 h.", "r²SCAN single point with band energies, 3 runs (25 atoms, 96 k-points, spin-polarised): from 3.1 min to 3.8 min (both of those: bands at 51 k-points) on 16 vCPUs (AMD EPYC), summing to 10 min.", "Together these used 38 vCPU-hours."]}}